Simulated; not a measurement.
{"formula": "CaCu3Ga2Ta2O12", "space_group": "Pn-3", "property": "magnetic ground state among collinear orders", "method": {"name": "r²SCAN", "program": "dft", "known_error": "On insulators without a U in our tests, it told rightly whether a magnet has a net moment or is an antiferromagnet in 124 of 135, missed measured ordered moments by 0.4 μB on average, and gave an order to 9 of 22 that really have none. Its competing phases and elements may have used any of our builds. Put on one zero, their energies agreed within 0.13 meV per atom in nine of ten, but about one magnetic run in fifty ended in another state."}, "notes": ["The moments are spins alone, and a site's is that within a sphere whose radius is about 0.4 of its atom's shortest bond.", "The values with spin–orbit coupling rest on a further run, with no atom moved and the spins started along c. All the others leave it out."], "caution": "Some of these results are doubtful; see the notes after them.", "structure": {"origin_choice": 2, "cell": {"a": 7.458}, "sites": [["Ca", "2a", 0.25, 0.25, 0.25], ["Cu", "6d", 0.25, 0.75, 0.75], ["Ga", "4b", 0, 0, 0], ["Ta", "4c", 0.5, 0.5, 0.5], ["O", "24h", 0.0539, 0.5731, 0.7496]], "relaxed_in": "r²SCAN", "starting_structure": "a calculated one from the Open Quantum Materials Database"}, "values": {"magnetic_order": "antiferromagnetic", "kind_of_order_is_decided_in_this_method": true, "net_moment_μB_per_formula_unit": 0.0, "site_moments_μB": {"Cu": [0.66, -0.66], "O": [0.07, -0.07]}, "with_spin_orbit": {"sizes_of_spin_moments_μB": {"Cu": 0.66}}, "without_it_on_the_same_k_points": {"sizes_of_spin_moments_μB": {"Cu": 0.66}}, "list_of_orders": [{"order": "the ground state's order (spins opposed in all of the Cu–Cu pairs at 3.73 Å, none at 5.27 Å and all at 6.46 Å)", "energy_meV_per_magnetic_atom": -1.0}, {"order": "spins opposed in half of the Cu–Cu pairs at 3.73 Å, half at 5.27 Å and half at 6.46 Å", "energy_meV_per_magnetic_atom": -0.6}, {"order": "spins opposed in 1/3 of the Cu–Cu pairs at 3.73 Å, 2/3 at 5.27 Å and all at 6.46 Å", "energy_meV_per_magnetic_atom": -0.2}, {"order": "parallel spins", "energy_meV_per_magnetic_atom": 0}]}, "ground_state": {"method": "r²SCAN", "program": "dft", "energy_above_hull_meV_per_atom": 47}, "notes_on_the_results": {"notes": ["By their coarse meshes of k-points, the list's energies can be several meV off.", "Spins are opposed in all of the Cu–Cu pairs at 3.73 Å and in none at 5.27 Å. The spins form alternating (111) layers, 2.2 Å apart.", "This is the lowest state found from 11 collinear starts. The list's distances and energies, per Cu, are from rougher runs with fewer k-points, on the structure relaxed from parallel spins. With the full k-points, and relaxed only where that promised a gain, this state lies 1.0 meV per Cu below parallel spins. Relaxing this order promised next to no gain, so its structure is the one to which the parallel start relaxed. The list leaves out further states, from +0.2 up.", "Without a U, the gap in r²SCAN of a compound with moments on an open d shell can be several times too narrow."]}}